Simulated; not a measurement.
{"formula": "Cs4MnAs2Cl12", "space_group": "R-3m", "property": "band gap", "method": {"name": "HSE06, without phonons or spin–orbit coupling", "program": "dft", "known_error": "We have no test on such magnets, and in our tests on 44 magnetic insulators of 3d metals HSE06 missed the measured gap by 0.7 eV on average."}, "notes": ["Excitations within a partly filled d shell can absorb light far below this gap.", "The remaining notes are on the crystal's structure and ground state.", "r²SCAN+U+rVV10 can choose the wrong magnetic order, or give one to a crystal that really has none."], "caution": "The crystal's structure or ground state is in some doubt; see the notes after the results.", "values": {"band_gap_eV": 3.34, "gap_type": null, "least_direct_gap_eV": null, "sizes_of_the_largest_moments_within_atomic_spheres_μB": {"Mn": 4.46}}, "structure": {"cell": {"a": 7.303, "c": 35.617}, "sites": [["Cs", "6c", 0, 0, 0.1222], ["Cs", "6c", 0, 0, 0.3728], ["Mn", "3a", 0, 0, 0], ["As", "6c", 0, 0, 0.2445], ["Cl", "18h", 0.1544, 0.8456, 0.2092], ["Cl", "18h", 0.1621, 0.8379, 0.9589]], "relaxed_in": "r²SCAN+U+rVV10 (U = 1.7 eV on Mn)", "starting_structure": "a guess, made by putting other elements into another crystal's structure, and relaxing or resizing it with learned potentials"}, "ground_state": {"method": "r²SCAN+U+rVV10", "program": "dft", "energy_above_hull_meV_per_atom": 2, "band_gap_eV": 2.7, "magnetic_order": "antiferromagnetic", "kind_of_order_is_decided_in_this_method": false}, "notes_on_the_results": {"notes": ["Whether the gap is direct is left open, since the calculated cell, of 38 atoms, is nearly 4 copies of a smaller one, whose bands it folds together.", "The remaining notes are on the crystal's structure and ground state.", "The magnetic order is undecided, since the lowest states are too close to rank with confidence. The spins lie 7.3 Å or more apart and hardly couple, so they would be paramagnetic at all but the lowest temperatures.", "The gap depends on the order: in r²SCAN+U+rVV10 and on the same k-points, another state, with a net moment of 5.0 μB per formula unit, has a gap that is 0.18 eV narrower."]}, "run_times": {"this_property": ["HSE06 single point with band energies (38 atoms, 9 k-points, bands at 5 k-points, spin-polarised): 98 s on 32 vCPUs (Intel Xeon)."]}}